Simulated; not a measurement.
{"film": "Ir", "face": "Ir(211)", "precursor": "Ir(CH2CHCHCH2)Cp", "co_reactants": ["H2"], "abbreviations": {"CpH": "cyclopentadiene, C5H6", "Cp": "cyclopentadienyl, C5H5"}, "about": "A calculated cycle of thermal atomic layer deposition (ALD), in growth on one face of the film itself, so it says nothing of nucleation on another material. Its values are calculated, and use a measurement only where they say so. The precursor and the process may never have been tried, and volatility wasn't calculated. * marks an adsorbed species, (g) a gas and (s) a solid. Formulas show which atoms are joined, and no multiple bonds.", "caveat": "In rev-vdW-DF2's tests of this slab with Cl, CO and an adatom, a finer k-mesh than the energies' moved an energy of adsorption by up to 0.008 eV (0.4%), a wider cell (where the site was the same) by 0.009 eV (0.5%), and more held layers by 0.02 eV (1.2%), where the percentages are of those energies' mean size.", "series": ["Thermal ALD on Ir(211) with H2, in which the metal's precursor changes", "Thermal ALD on Ir(211) from Ir(CH2CHCHCH2)Cp, in which the co-reactant changes", "Thermal ALD from Ir(CH2CHCHCH2)Cp and H2, in which the film or its face changes"], "conditions": "Ir(CH2CHCHCH2)Cp at 10 Pa for 2 s, then H2 at 100 Pa for 10 s, each followed by 5 s in vacuum.", "method": {"slab": "The slab was cut from the crystal at rev-vdW-DF2's lattice (a = 3.859 Å), and is 8.5 Å thick, with its lowest 50% of atoms held. It has (111) terraces three atoms wide, between (100) steps.", "dft": "Plane-wave PAW DFT in our DFT code. Each adsorbed fragment and each step was calculated alone on a slab about 11 to 14 Å wide. Learned potentials proposed poses and paths, and rev-vdW-DF2 gave the structures and the adsorbates' harmonic vibrations. r²SCAN+rVV10, optB88-vdW and RPBE are single points on those. optB88-vdW is close kin to rev-vdW-DF2, so their agreement shows little. RPBE has no dispersion, and can leave a molecule unbound on those structures, which acts as a false barrier to its landing, so its kinetics means little for bulky precursors.", "network": "The steps were listed by rule: the loss of each ligand, the scissions of small fragments, chosen transfers of H and of ligands, and the ways to volatile products. A step outside that list may be faster. A metal complex or silane that any of our cycles doses is taken only in the pose in which it lands, even where a step makes it on the face. Some have a form that is lower by 0.2 to about 2 eV, so such a step can be far too slow. A larger ligand breaks down only by the one or two routes that a rough search with the learned potential PET-MAD found easiest, and takes H in one order. That choice matters: for one Ru precursor, adding other cycles' carbon fragments cut the growth 7 to 600 times, and the precursor's own deposition thousands of times.", "rates": "Harmonic transition-state theory, on the adsorbates' own modes less a saddle's lowest, with those under 50 cm⁻¹ raised to that, and ideal gases with their full entropy. There's no tunnelling, and equivalent paths count once. Diffusion and a molecule's landing in its adsorbed state are assumed to have no barrier. An atom joins or leaves a solid, with no barrier, as a bare adatom. On a flat face a lone one usually lies well above the solid, so the last ligand may leave more easily at a real step or island. A metal atom can also do so with one of the face's O, as at a kink, and in a further run with one halogen. Either can give etching, which may or may not be real. Where DFT's layers of a compound film's own elements, or of Al or Zn, gather into islands, atoms also pass straight between those and the solids, which can speed etching as well as growth, though a step's values are a lone adatom's. Other atoms first have to leave theirs.", "simulation": "Our own mean-field rate equations, with 15 sites a nm² and nothing fitted to measurements, ran from the clean face for up to 100 cycles. Residues can go on building up for thousands, so even a growth that isn't marked as still changing may later fall, or stop. By-products never return, one with a metal, Si or B but no C or H leaves no faster than its vapour pressure in that functional allows (where it isn't also a reactant, and the calculated solids and 100 Pa of O2 can make it up; RPBE's is often many powers of ten above the others', and can give false etching), and the face keeps its structure. In a cycle, residues stay on top and block the face, and a solid that their chemical potentials favour is only noted. The precursor was also run by itself, on the steps that all its cycles on this face share, and once more with its metal's carbides, nitrides, oxides and phosphides free to grow and one atomic layer of the film within reach. Any carbon of its own can also become graphite, with no barrier, in a third such run, and in no other. In those three its own O, and its N except on a nitride, are crowded as its other fragments are. No other solid has a surface of its own, so the model can miss the growth of an oxide that ends a real window. The cycles ended sooner only where they repeated exactly, or were very slow to integrate. Any others are marked as still changing if their deposit varied by over 5% plus 0.005 atoms a nm² in the last 30, unless they swing. A swing's mean can depend on the time steps. Bare foreign adatoms that are under 1e-20 a site name no solid, unless the face also holds islands of them, or bare carbon chains.", "crowding": "A fragment's binding weakens as in DFT's layers of it, or of one with the same two or more atoms other than H, and steeply beyond the densest, which a small cell can make too sharp for a large ligand. Any other, and NH3, is raised by the layer's spreading pressure times its van der Waals footprint, and if it's volatile by at most its binding. Any attraction in DFT's layers is left out, unless single atoms gather into islands. A gas with a calculated vapour pressure counts as volatile above 1e-4 Pa, a sharp switch that can itself start or stop the growth. Only this cycle's own layers lend their curves, so another cycle on this face may crowd the same fragment differently. A molecule that may lie on top of the layer takes almost no room, so one that evaporates slowly can pile up past a layer. A metal complex's saddle is raised as its reactants are, and any other by the mean of its two sides. There are no hydrogen bonds between unlike species, so NH3 and H2O are hindered too much. In 5678 of our rev-vdW-DF2 calculations of a fragment or a saddle in a layer of another, made after this rule was chosen, the mean rise was 0.52 eV, and 0.80 eV by this rule, whose mean error was 0.50 eV (77% of the rises' mean size). 40% of those layers were of O, CO, Cl or F, and 75% on pure metals. A full layer can jam, since a step's products need their whole size in it, which can give a false lack of growth. Growth can be very sensitive to those sizes: making one residue 7% smaller cut one cycle's a hundredfold, and giving fragments that differ only in H their own sizes, in place of one, moved some onsets by over 200 K, in several functionals alike. The model also assumes that H crowds only H, that bare metal atoms crowd only each other, that a co-reactant's own O, N, halogen, Si, B, Al or Zn species crowd only each other (but for O beside a halide or oxide precursor), and that all the rest crowd each other. In DFT's layers those groups do crowd each other. The assumption stands in for a real layer's defects and for reactions on top of it, so the groups' amounts can add up to more than a real face holds. One further run has a single group. Where a layer was calculated in two cells, and its lone fragment binds more strongly in the wider one than in the narrower, that gain is left out, as is any smaller repulsion."}, "checks_against_measurements": ["This model missed our pass mark against published processes (70% of each outcome right, and temperatures within 50 K, better than guessing their median and 75% in order). So did an earlier version, whose cases guided its changes. It ran at its own doses, on flat faces, and is fitted to no case, but wasn't built blind to any. Growth counted, self-limited or not, at any temperature that the paper tried, unless one foreign solid stayed favoured. The figures are rev-vdW-DF2's. Its new cases are too few for a pass. Of 6 processes that grew the metal, it grew it in 3, but all of those are just old cases with one more dose. In 6 that grew an oxide or a nitride, it grew no metal, but nothing else either. For 7 precursors, its temperatures of decomposition were a mean 219 K from the published ones (42% of the absolute temperature; +162 K with its sign), or 120 K (23%; +40 K) if their carbon can become graphite, against 85 K for guessing their median. Many of the published ones are only upper bounds, and one is disputed. On the old cases, which are no test of the changes, it grew the metal in 19 of the 24 that did (RPBE in 4, and rev-vdW-DF2 in 2 if every adsorbate crowds every other), and wrongly in 3 of the 11 that didn't. It was off by 78 K (16%; +58 K) in 18 lowest reported temperatures of growth, against 47 K for guessing, and by 267 K (50%; +255 K) in 8 of decomposition, or 126 K (24%; +37 K) with graphite, against 86 K. Temperatures outside 50 to 650 °C count as those ends, and without graphite 9 of the 15 precursors didn't decompose below 650 °C. Most of the processes that grew the metal burn the ligands of Ru, Rh or Ir, and none confirms the model's growth from a chloride, or of a silicide or an aluminide.", "Against the tabulated enthalpies of 26 whole reactions of 12 precursors (halides, carbonyls and RuO₄), for each molecule of precursor, the mean absolute error was 1.57 eV (47% of the mean size) in rev-vdW-DF2, 1.59 (47%) in r²SCAN+rVV10, 1.94 (57%) in optB88-vdW and 1.76 (52%) in RPBE. Every one was too far uphill in every method, so the methods' spread doesn't show this error. VASP repeated three of them in all but RPBE, and was a further 0.05 to 0.36 eV uphill (2% to 13% of the error). In rev-vdW-DF2, 93 differences between them of over 0.3 eV (5.1 on average) were 15% off, and 95% had the right sign. So rev-vdW-DF2 missed our pass mark (0.5 eV and 15%). For 3 that burn two precursors' ligands, the mean absolute error was 5.53 eV (8.9% of the mean size) in rev-vdW-DF2, 4.46 (7.1%) in r²SCAN+rVV10, 5.67 (9.1%) in optB88-vdW and 4.88 (7.8%) in RPBE. So rev-vdW-DF2 missed our pass mark (the same).", "Against 15 barriers of small molecules on Ru, Rh, Ir and NiAl, derived from measurements (three are those of functionals that match molecular beams, one of them RPBE), the mean absolute error was 0.41 eV (46% of the mean size) in rev-vdW-DF2, 0.50 (55%) in r²SCAN+rVV10, 0.35 (39%) in optB88-vdW and 0.16 (18%) in RPBE. On average rev-vdW-DF2 put the 7 from the gas 0.56 eV (77%) too low, the 5 splittings on the surface 0.29 eV (31%) too low and the 3 recombinations 0.28 eV (22%) too high. In rev-vdW-DF2, 29 differences between them of over 0.2 eV (0.87 on average) were 58% off, and 86% had the right sign. So rev-vdW-DF2 missed our pass mark (0.2 eV and 25%, with differences under 50% off and 85% right in sign). RPBE met it. Trends between faces are barely tested. No measured case had a halogen, a precursor or a large ligand, or was on Mo or a silicide.", "Against 9 binding energies of H, O and small molecules on Ru, Rh and Ir, derived from measurements, the mean absolute error was 0.33 eV (29% of the mean size) in rev-vdW-DF2, 0.49 (43%) in r²SCAN+rVV10, 0.33 (29%) in optB88-vdW and 0.29 (25%) in RPBE. In rev-vdW-DF2, all of them were too strong. RPBE's error is mostly that of NH₃ and two alkanes, which it binds too weakly or not at all. In rev-vdW-DF2, 7 differences between them of over 0.2 eV (0.61 on average) were 25% off, and 100% had the right sign. So rev-vdW-DF2 missed our pass mark (0.2 eV and 25%, with differences under 50% off and 85% right in sign). Trends between faces are barely tested. No measured case had a halogen, a precursor or a large ligand, or was on Mo or a compound."], "this_network": {"fragments": 60, "steps": {"with a saddle": 78, "with no saddle on their lowest proposed path": 1}, "layers": 9}, "how_steps_are_given": "Each functional's list is the reaction energy and the barrier (electronic, in eV), and log10 of the rate constant per second at 200, 300 and 400 °C. All are for the bare face, and count from reactants that lie apart, so crowding changes them. A rate is the constant times each reactant's coverage, and a landing's is for one site at its dose's pressure. The bonds and the prefactor are rev-vdW-DF2's, and the prefactor goes with the electronic barrier at 300 °C. The lists of fastest steps rank only scissions, chosen transfers and desorption, and not additions or most other reverse steps, which may be faster.", "cycle": {"simulation": "rev-vdW-DF2's at 300 °C", "outcome": "self-limited growth", "its last cycle's balance for each Ir atom, to two figures, without traces but with side reactions, which an endless supply of gas can make huge": "Ir(CH2CHCHCH2)Cp(g) + 1.6 H2(g) → Ir(s) + 0.81 CpH(g) + 0.73 CH2CHCHCH2(g) + 0.27 CH2CHCCH(g) + 0.98 CH4(g)", "doubt": "For its gases to leave at 300 °C, the model's crowding has to weaken their binding: CpH's by at least 1.1 eV, CH2CHCHCH2's by at least 1.2 eV and CH2CHCCH's by at least 1.9 eV. On a real face they may stay, or react in another way.", "route": "One closed route along that cycle's net flows, for one unit of Ir. Others run beside it, so its net reaction needn't be the balance.", "net": {"reaction": "Ir(CH2CHCHCH2)Cp(g) + 1/2 H2(g) → Ir(s) + CpH(g) + CH2CHCHCH2(g)", "electronic energy, and free energy at 200, 300 and 400 °C with each gas at 1 bar, in eV": {"rev-vdW-DF2": [-0.63, -1.19, -1.31, -1.43], "r²SCAN+rVV10": [-0.54, -1.09, -1.21, -1.33], "optB88-vdW": [-0.72, -1.28, -1.4, -1.52], "RPBE": [-0.65, -1.2, -1.32, -1.44]}, "agreement": "The functionals agree on the sign at 300 °C, where they differ by up to 0.19 eV, or 15% of its mean size.", "by_other_methods": {"about": "Enthalpy at 298 K, partly from measurement. The gases and the solid's free atoms are in each method, in Gaussians, with rev-vdW-DF2's vibrations. The atoms condense by their elements' measured enthalpies of sublimation (CRC Handbook, 2000), and a compound forms from its elements in rev-vdW-DF2. It has no spin–orbit coupling, whose lowering of a heavy atom would put deposition further downhill. No rate or simulation uses it. Against the tabulated enthalpies of 12 reductions of gaseous halides and oxides by H₂, the mean absolute error was 0.46 eV (20% of the mean size) in ωB97M-V, 0.55 (23%) in ωB97M(2) and 0.35 (15%) in CCSD(T). So ωB97M-V missed our pass mark (0.5 eV and 15%). On the 26 reactions by which the slabs' methods were checked, the mean absolute error was 0.72 eV (21% of the mean size) in ωB97M-V, 0.85 (25%) in ωB97M(2) and 0.32 (9.4%) in CCSD(T). On the 3 that burn ligands, the mean absolute error was 1.68 eV (2.7% of the mean size) in ωB97M-V, 1.68 (2.7%) in ωB97M(2) and 0.32 (2.1%) in CCSD(T) (on the 1 that gave a value). No scored case had Rh or Ir.", "enthalpy_at_25_°C_eV": {"CCSD(T)": -0.05, "ωB97M-V": -0.26, "ωB97M(2)": 0.57}}}, "doses": [{"dose": "Ir(CH2CHCHCH2)Cp", "sum": "Ir(CH2CHCHCH2)Cp(g) → Ir(s) + 3/4 CpH(g) + CH2CHCHCH2(g) + 1/4 CCHCHCC*", "steps": [{"step": "Ir(CH2CHCHCH2)Cp(g) → Ir(CH2CHCHCH2)(Cp)*", "rev-vdW-DF2": [-4.46, 0.0, 3.7, 3.6, 3.6], "r²SCAN+rVV10": [-5.11, 0.0, 3.7, 3.6, 3.6], "optB88-vdW": [-4.29, 0.0, 3.7, 3.6, 3.6], "RPBE": [-1.84, 0.0, 3.7, 3.6, 3.6]}, {"step": "Ir(CH2CHCHCH2)(Cp)* → Ir(Cp)* + CH2CHCHCH2*", "rev-vdW-DF2": [-1.85, 0.16, 11.8, 12.1, 12.3], "r²SCAN+rVV10": [-1.88, 0.16, 11.9, 12.1, 12.3], "optB88-vdW": [-1.89, 0.17, 11.8, 12.0, 12.2], "RPBE": [-2.25, 0.14, 12.1, 12.3, 12.4], "bonds_at_the_saddle": "Ir–C 2.67 Å", "log10_prefactor": 13.5}, {"step": "Ir(Cp)* → Ir* + (Cp)*", "note": "Its lowest proposed path only rose, with no saddle, so the barrier is a lower bound for that path.", "rev-vdW-DF2": [-0.03, 0.61, 6.9, 8.0, 8.7], "r²SCAN+rVV10": [-0.06, 0.65, 6.4, 7.6, 8.4], "optB88-vdW": [-0.01, 0.54, 7.6, 8.5, 9.2], "RPBE": [0.07, 0.66, 6.3, 7.5, 8.3], "log10_prefactor": 13.3}, {"step": "(Cp)* → cyclo[CCHCHCHCH]* + H*", "times": "1/4", "rev-vdW-DF2": [0.11, 1.16, 2.7, 4.6, 6.0], "r²SCAN+rVV10": [-0.1, 1.06, 3.8, 5.5, 6.7], "optB88-vdW": [0.25, 1.3, 1.2, 3.4, 4.9], "RPBE": [0.51, 1.56, -1.6, 1.1, 3.0], "bonds_at_the_saddle": "C–H 1.48 Å", "log10_prefactor": 14.8}, {"step": "cyclo[CCHCHCHCH]* → CHCHCHCHC*", "times": "1/4", "rev-vdW-DF2": [-0.24, 1.07, 1.9, 3.9, 5.2], "r²SCAN+rVV10": [-0.19, 1.06, 2.0, 4.0, 5.3], "optB88-vdW": [-0.29, 1.13, 1.3, 3.3, 4.8], "RPBE": [-0.46, 1.06, 2.0, 4.0, 5.3], "bonds_at_the_saddle": "C–C 2.01 Å", "log10_prefactor": 13.3}, {"step": "CHCHCHCHC* → CCHCHCHC* + H*", "times": "1/4", "rev-vdW-DF2": [-0.28, 0.38, 10.7, 11.3, 11.7], "r²SCAN+rVV10": [-0.33, 0.32, 11.4, 11.9, 12.2], "optB88-vdW": [-0.19, 0.41, 10.4, 11.0, 11.4], "RPBE": [-0.08, 0.38, 10.7, 11.3, 11.7], "bonds_at_the_saddle": "C–H 1.38 Å", "log10_prefactor": 14.6}, {"step": "CCHCHCHC* → CCHCHCC* + H*", "times": "1/4", "rev-vdW-DF2": [-0.01, 0.83, 5.9, 7.2, 8.1], "r²SCAN+rVV10": [-0.2, 0.75, 6.8, 7.9, 8.8], "optB88-vdW": [0.1, 0.96, 4.5, 6.0, 7.1], "RPBE": [-0.12, 0.91, 5.0, 6.5, 7.5], "bonds_at_the_saddle": "C–H 1.61 Å", "log10_prefactor": 14.5}, {"step": "(Cp)* + H* → CpH*", "times": "3/4", "rev-vdW-DF2": [0.3, 1.01, 2.0, 3.9, 5.3], "r²SCAN+rVV10": [0.38, 1.07, 1.4, 3.4, 4.8], "optB88-vdW": [0.21, 1.03, 1.8, 3.7, 5.1], "RPBE": [0.13, 1.02, 1.8, 3.8, 5.1], "bonds_at_the_saddle": "C–H 1.46 Å", "log10_prefactor": 12.8}, {"step": "CpH* → CpH(g)", "times": "3/4", "rev-vdW-DF2": [3.32, 3.32, -16.3, -10.3, -6.2], "r²SCAN+rVV10": [3.75, 3.75, -21.0, -14.2, -9.4], "optB88-vdW": [3.2, 3.2, -15.1, -9.3, -5.3], "RPBE": [2.1, 2.1, -3.4, 0.4, 3.0], "log10_prefactor": 18.9}, {"step": "CH2CHCHCH2* → CH2CHCHCH2(g)", "rev-vdW-DF2": [3.38, 3.38, -17.4, -11.2, -6.9], "r²SCAN+rVV10": [3.8, 3.8, -21.8, -14.9, -10.0], "optB88-vdW": [3.26, 3.26, -16.0, -10.1, -5.9], "RPBE": [2.25, 2.25, -5.4, -1.3, 1.6], "log10_prefactor": 18.5}, {"step": "Ir* → Ir(s)", "reaction_energy_eV": {"rev-vdW-DF2": -0.52, "r²SCAN+rVV10": -0.51, "optB88-vdW": -0.49, "RPBE": -0.47}}]}, {"dose": "H2", "sum": "1/4 CCHCHCC* + 1/2 H2(g) → 1/4 CpH(g)", "steps": [{"step": "H2(g) → H2*", "times": "1/2", "rev-vdW-DF2": [-0.06, 0.0, 5.8, 5.7, 5.7], "r²SCAN+rVV10": [-0.07, 0.0, 5.8, 5.7, 5.7], "optB88-vdW": [-0.07, 0.0, 5.8, 5.7, 5.7], "RPBE": [0.02, 0.02, 5.8, 5.7, 5.7]}, {"step": "H2* → 2 H*, with no saddle by assumption", "times": "1/2", "note": "Many starts of H2* fell apart as they relaxed on the learned potential PET-MAD, so the simulation lets it split and rejoin with no saddle, beside any path that has one. DFT didn't test that.", "reaction_energy_eV": {"rev-vdW-DF2": -1.48, "r²SCAN+rVV10": -1.76, "optB88-vdW": -1.35, "RPBE": -1.31}}, {"step": "CCHCHCC* + H* → CCHCHCHC*", "times": "1/4", "rev-vdW-DF2": [0.01, 0.84, 4.6, 6.1, 7.2], "r²SCAN+rVV10": [0.2, 0.95, 3.4, 5.2, 6.4], "optB88-vdW": [-0.1, 0.87, 4.3, 5.9, 7.0], "RPBE": [0.12, 1.03, 2.5, 4.5, 5.8], "bonds_at_the_saddle": "C–H 1.61 Å", "log10_prefactor": 13.5}, {"step": "CCHCHCHC* + H* → CHCHCHCHC*", "times": "1/4", "rev-vdW-DF2": [0.28, 0.66, 6.3, 7.6, 8.5], "r²SCAN+rVV10": [0.33, 0.65, 6.4, 7.6, 8.5], "optB88-vdW": [0.19, 0.6, 6.9, 8.1, 8.9], "RPBE": [0.08, 0.46, 8.4, 9.3, 9.9], "bonds_at_the_saddle": "C–H 1.38 Å", "log10_prefactor": 13.3}, {"step": "CHCHCHCHC* → cyclo[CCHCHCHCH]*", "times": "1/4", "rev-vdW-DF2": [0.24, 1.31, -0.6, 1.8, 3.5], "r²SCAN+rVV10": [0.19, 1.24, 0.1, 2.4, 4.0], "optB88-vdW": [0.29, 1.42, -1.8, 0.9, 2.7], "RPBE": [0.46, 1.52, -2.8, 0.0, 2.0], "bonds_at_the_saddle": "C–C 2.01 Å", "log10_prefactor": 13.3}, {"step": "cyclo[CCHCHCHCH]* + H* → (Cp)*", "times": "1/4", "rev-vdW-DF2": [-0.11, 1.05, 2.1, 4.1, 5.5], "r²SCAN+rVV10": [0.1, 1.15, 1.0, 3.1, 4.7], "optB88-vdW": [-0.25, 1.05, 2.1, 4.1, 5.5], "RPBE": [-0.51, 1.05, 2.1, 4.1, 5.5], "bonds_at_the_saddle": "C–H 1.48 Å", "log10_prefactor": 13.3}, {"step": "(Cp)* + H* → CpH*", "times": "1/4", "values": "as above"}, {"step": "CpH* → CpH(g)", "times": "1/4", "values": "as above"}]}]}, "competing_reactions": {"fastest_steps_of_each_reactant_and_ligand": {"Ir(CH2CHCHCH2)(Cp)*": [{"step": "Ir(CH2CHCHCH2)(Cp)* → Ir(CH2CHCHCH2)* + (Cp)*", "note": "Its top is the highest of several saddles.", "rev-vdW-DF2": [-1.84, 0.04, 12.3, 12.4, 12.5], "r²SCAN+rVV10": [-1.92, 0.05, 12.3, 12.4, 12.4], "optB88-vdW": [-1.84, 0.02, 12.6, 12.6, 12.6], "RPBE": [-2.14, 0.05, 12.2, 12.3, 12.4], "bonds_at_the_saddle": "Ir–C 2.22 Å", "log10_prefactor": 12.8}, {"step": "Ir(CH2CHCHCH2)(Cp)* → Ir(Cp)* + CH2CHCHCH2*", "values": "as above"}, {"step": "Ir(CH2CHCHCH2)(Cp)* → Ir(CH2CHCCH2)(Cp)* + H*", "note": "Its top is the highest of several saddles.", "rev-vdW-DF2": [-1.29, 0.28, 11.7, 12.0, 12.3], "r²SCAN+rVV10": [-1.39, 0.33, 11.2, 11.7, 12.0], "optB88-vdW": [-1.24, 0.25, 12.1, 12.4, 12.6], "RPBE": [-1.4, 0.28, 11.7, 12.1, 12.4], "bonds_at_the_saddle": "C–H 1.46 Å", "log10_prefactor": 14.6}, {"step": "Ir(CH2CHCHCH2)(Cp)* → Ir(CH2CHCHCH2)Cp(g)", "rev-vdW-DF2": [4.46, 4.46, -28.8, -20.4, -14.6], "r²SCAN+rVV10": [5.11, 5.11, -35.6, -26.1, -19.5], "optB88-vdW": [4.29, 4.29, -27.0, -18.9, -13.4], "RPBE": [1.84, 1.84, -0.8, 2.6, 5.0], "log10_prefactor": 18.8}], "H2*": [{"step": "H2* → H2(g)", "rev-vdW-DF2": [0.06, 0.06, 11.6, 11.6, 11.5], "r²SCAN+rVV10": [0.07, 0.07, 11.5, 11.5, 11.4], "optB88-vdW": [0.07, 0.07, 11.4, 11.4, 11.4], "RPBE": [-0.02, 0.0, 12.4, 12.2, 12.1], "log10_prefactor": 12.1}, {"step": "H2* → 2 H*", "rev-vdW-DF2": [-1.48, 0.1, 10.3, 10.5, 10.6], "r²SCAN+rVV10": [-1.76, 0.04, 11.0, 11.0, 11.1], "optB88-vdW": [-1.35, 0.12, 10.1, 10.3, 10.5], "RPBE": [-1.31, 0.23, 9.0, 9.4, 9.6], "bonds_at_the_saddle": "H–H 0.77 Å", "log10_prefactor": 11.4}], "CH2CHCHCH2*": [{"step": "CH2CHCHCH2* → CH2CHCCH2* + H*", "rev-vdW-DF2": [0.2, 0.84, 4.8, 6.2, 7.2], "r²SCAN+rVV10": [0.1, 0.78, 5.4, 6.7, 7.6], "optB88-vdW": [0.28, 0.93, 3.8, 5.4, 6.5], "RPBE": [0.36, 1.0, 3.1, 4.8, 6.0], "bonds_at_the_saddle": "C–H 1.46 Å", "log10_prefactor": 13.5}, {"step": "CH2CHCHCH2* → CH2CHCHCH2(g)", "values": "as above"}], "(Cp)*": [{"step": "(Cp)* → cyclo[CCHCHCHCH]* + H*", "values": "as above"}]}, "the_precursor_alone": {"about": "One dose and purge of the precursor on the clean face at 400 °C, in rev-vdW-DF2's simulation.", "gases_given_off_less_taken_up_per_nm2": {"H2(g)": 6.6, "Ir(CH2CHCHCH2)Cp(g)": -6.5, "CH2CHCHCH2(g)": 3.9, "CpH(g)": 3.1, "CH2CHCCH(g)": 2.4, "C2H2(g)": 0.042}, "left_on_each_nm2": {"CCHCHCC*": 3.1, "CCHC*": 0.9}, "doubt": "For its gases to leave at 400 °C, the model's crowding has to weaken their binding: CH2CHCCH's by at least 1.4 eV. On a real face they may stay, or react in another way.", "one_of_its_routes": "Ir(CH2CHCHCH2)Cp(g) → Ir(s) + 3/4 CpH(g) + CH2CHCHCH2(g) + 1/4 CCHCHCC*", "steps": [{"step": "Ir(CH2CHCHCH2)Cp(g) → Ir(CH2CHCHCH2)(Cp)*", "values": "as above"}, {"step": "Ir(CH2CHCHCH2)(Cp)* → Ir(Cp)* + CH2CHCHCH2*", "values": "as above"}, {"step": "Ir(Cp)* → Ir* + (Cp)*", "values": "as above"}, {"step": "(Cp)* → cyclo[CCHCHCHCH]* + H*", "times": "1/4", "values": "as above"}, {"step": "cyclo[CCHCHCHCH]* → CHCHCHCHC*", "times": "1/4", "values": "as above"}, {"step": "CHCHCHCHC* → CCHCHCHC* + H*", "times": "1/4", "values": "as above"}, {"step": "CCHCHCHC* → CCHCHCC* + H*", "times": "1/4", "values": "as above"}, {"step": "(Cp)* + H* → CpH*", "times": "3/4", "values": "as above"}, {"step": "CpH* → CpH(g)", "times": "3/4", "values": "as above"}, {"step": "CH2CHCHCH2* → CH2CHCHCH2(g)", "values": "as above"}, {"step": "Ir* → Ir(s)", "values": "as above"}]}, "by_thermodynamics": {"about": "Each reactant's most favourable overall reaction by itself or with the film, whatever its rate, among the calculated solids and this network's gases, by rev-vdW-DF2's free energy at 300 °C.", "Ir(CH2CHCHCH2)Cp": {"reaction": "Ir(CH2CHCHCH2)Cp(g) → Ir(s) + 25/4 C(s) + 11/4 CH4(g)", "electronic energy, and free energy at 200, 300 and 400 °C with each gas at 1 bar, in eV": {"rev-vdW-DF2": [-5.25, -6.23, -6.42, -6.59], "r²SCAN+rVV10": [-5.4, -6.39, -6.57, -6.75], "optB88-vdW": [-5.38, -6.36, -6.55, -6.72], "RPBE": [-4.21, -5.2, -5.38, -5.56]}, "agreement": "The functionals agree on the sign at 300 °C, where they differ by up to 1.19 eV, or 19% of its mean size."}, "H2": "none"}, "decomposition_in_the_gas": {"method": "Single points in Gaussian bases in our DFT code, on PBE0-D3(BJ) structures, for the single steps that a search with the learned potential OrbMol-v2 found likeliest. Saddles have transition-state theory's rates, and bonds that break without one a ceiling, from rejoining at every collision. The rates are for 10 Pa of the vapour in 100 Pa of N2, and are forward ones alone, so less is lost where the products rejoin. Surfaces, chains and routes of several steps aren't counted, and can be far faster. Against 5 measured rates of silanes' and aluminium alkyls' eliminations at high pressure, the rates were off by a mean factor of 18.1 in ωB97M-V, 19.8 in PBE0-D3(BJ) and 86.0 in r²SCAN-D4. As free-energy barriers, in ωB97M-V, 8 differences between them of over 0.2 eV (0.68 on average) were 29% off, and 100% had the right sign. So ωB97M-V missed our pass mark (tenfold, with differences under 50% off and 85% right in sign). No transition metal's rate was checked, nor the slowing at low pressure. These rates aren't in the simulation.", "Ir(CH2CHCHCH2)Cp": {"fastest_at_400_°C": "Ir(CH2CHCHCH2)Cp → IrCp + CH2CHCHCH2", "log10 of a ceiling on the calculated channels' forward rate per second at 200, 300 and 400 °C": {"ωB97M-V": [-28.4, -20.1, -14.1], "PBE0-D3(BJ)": [-26.9, -19.2, -13.7], "r²SCAN-D4": [-26.0, -18.4, -13.0], "ωB97M(2)": [-28.5, -20.4, -14.8], "CCSD(T)": [-28.2, -20.2, -14.5]}}, "H2": {"fastest_at_400_°C": "H2 → 2 H", "log10 of a ceiling on the calculated channels' forward rate per second at 200, 300 and 400 °C": {"ωB97M-V": [-39.8, -31.6, -25.8], "PBE0-D3(BJ)": [-38.0, -30.1, -24.5], "r²SCAN-D4": [-39.4, -31.3, -25.6], "ωB97M(2)": [-39.8, -31.6, -25.8], "CCSD(T)": [-40.2, -31.9, -26.1]}}}}, "simulated_growth": {"about": "Simulated every 25 °C. Growth is the metal's atoms a nm² in the last cycle, and counts from 0.15. It's unlimited, as in chemical vapour deposition, if it's over 30 or if a dose of the precursor by itself still deposits over a quarter as much after 200 to 1,900 s of it, on the shared steps, which lack any traps or routes that this cycle's add. That deposit may then still be changing, by tenfold or more. What one reactant deposits otherwise is named at about that share, and etching is a net loss of the metal. Such rates assume an endless supply of gas. Self-limited growth needn't be saturated, since the cycle may clear the residues that stop a reactant by itself. A window is where growth is self-limited, the metal's share of the deposit is within 9 at.% of the film's, the precursor doesn't go on depositing with its residues, and no foreign solid is named. One is named only if it's favoured at the end of every dose (in unlimited growth, of the precursor's), among the elements and the incomplete set of compounds, nearly all binary, that were calculated. The face also has to hold over one atom a nm² of each of its foreign elements, even if only in whole ligands, so a solid may be favoured within a window too. Of several, the one that gains most for each of its atoms is named, though another may be more stable. Where the cycles swing, and no solid passes that test in all of them, one that passes it in over half of them is named. All four functionals put every checked deposition from a halide, a carbonyl or RuO4 too far uphill, by about half of its enthalpy's mean size, so a lack of growth, or etching, may be false even where they agree.", "doubt": "In the model all sites are alike, and each fragment and top has the best place that was found, so on this face every site can act as the step's edge, and the terraces have no paths of their own. As the precursor lands, a ligand already lets go of much of its hold on the metal, so its binding includes that, and its first barriers aren't those of the whole molecule. Whether a search finds such a form is partly chance, and can make similar precursors' binding differ by over 2 eV. The precursor's carbon has no sink in the model's main runs, so any that stays shuts the face, and limits the growth by assumption. A lack of deposition by the precursor alone, or a window's upper end, is therefore no sign that it's stable. In the other limit, if its carbon can also become graphite with no barrier, which may be too easy, the precursor alone first goes on depositing at 375 °C in rev-vdW-DF2. Only bare C atoms and chains become graphite, so any other fragments can jam the face, and delay that by over 100 K. At 275 °C in rev-vdW-DF2; 275 °C in r²SCAN+rVV10 the cycles don't settle, but swing, and their mean is given. Such swings need the model's uniform layer, and may not be real.", "rev-vdW-DF2": {"outcomes": {"50 to 150 °C": "no growth of Ir", "175 to 250 °C": "self-limited growth", "275 °C": "self-limited growth, with solid C favoured", "300 to 650 °C": "self-limited growth"}, "°C": [100, 150, 200, 250, 300, 350, 400], "Ir in a cycle": [0.0094, 0.096, 1.1, 0.16, 14, 10, 6.5], "Ir from the precursor alone, with no sink for its carbon": [0, 0.012, 0.007, 0, 0, 0, 0], "Ir from the precursor alone, if its residues can form solids, and its carbon graphite, with no barrier": [0, 0.012, 0.0073, 0, 0.016, 0.016, 7.2], "still_changing_in_the_last_cycle": "225 to 250 °C", "where_the_layer_swings_from_cycle_to_cycle_so_that_the_last_ones'_mean_is_given": "275 °C", "C left in broken ligands by its first dose": [8.6, 8.6, 8.9, 16, 18, 18, 18], "at_150_°C_where_the_cycles_give_no_growth": {"left_on_each_nm2": {"H*": 5.5, "Ir(cyclo[CCHCHCHCH])(CH2CHCHCH2)*": 1.6, "CCHCHCC*": 0.15}, "most_limiting_step": "Ir(CH2CHCHCH2)(Cp)* → Ir(Cp)* + CH2CHCHCH2*, in the dose and purge of Ir(CH2CHCHCH2)Cp. Its barrier on the bare face is 0.16 eV. Made ten times faster both ways, it raises the growth a few cycles later from 0.091 to 0.47, the most of 6 tried that pile up no residue. Over the last 20 of 200 more cycles the mean growth is 0.56 with that haste, and 0.1 without."}}, "r²SCAN+rVV10": {"outcomes": {"50 to 175 °C": "no growth of Ir", "200 to 650 °C": "self-limited growth"}, "°C": [100, 150, 200, 250, 300, 350, 400], "Ir in a cycle": [0.027, 0.023, 0.3, 0.36, 10, 7.0, 4.9], "Ir from the precursor alone, with no sink for its carbon": [0, 0, 0.014, 0, 0, 0, 0], "Ir from the precursor alone, if its residues can form solids, and its carbon graphite, with no barrier": [0, 0, 0.015, 0, 0, 0.023, 5.1], "still_changing_in_the_last_cycle": "225 to 250 °C", "where_the_layer_swings_from_cycle_to_cycle_so_that_the_last_ones'_mean_is_given": "275 °C", "C left in broken ligands by its first dose": [9.6, 9.7, 11, 14, 18, 18, 18], "at_175_°C_where_the_cycles_give_no_growth": {"left_on_each_nm2": {"H*": 5.5, "Ir(cyclo[CCHCHCHCH])(CH2CHCHCH2)*": 1.6}, "most_limiting_step": "Ir(CH2CHCHCH2)(Cp)* → Ir(Cp)* + CH2CHCHCH2*, in the dose and purge of Ir(CH2CHCHCH2)Cp. Its barrier on the bare face is 0.16 eV. Made ten times faster both ways, it raises the growth a few cycles later from 0.064 to 0.25, the most of 10 tried that pile up no residue. Over the last 20 of 200 more cycles the mean growth is 0.28 with that haste, and 0.063 without."}}, "optB88-vdW": {"outcomes": {"50 to 125 °C": "no growth of Ir", "150 to 225 °C": "self-limited growth", "250 °C": "no growth of Ir, with solid C favoured", "275 to 600 °C": "self-limited growth", "625 to 650 °C": "unlimited growth, with solid C favoured"}, "°C": [100, 150, 200, 250, 300, 350, 400], "Ir in a cycle": [0.027, 0.95, 1.5, 0.099, 24, 21, 13], "Ir from the precursor alone, with no sink for its carbon": [0, 0.029, 0.0081, 0, 0, 0, 0], "Ir from the precursor alone, if its residues can form solids, and its carbon graphite, with no barrier": [0, 0.029, 0.0088, 0.025, 0, 22, 16], "still_changing_in_the_last_cycle": "200 to 250 °C", "earlier_cycles_that_did_grow_where_the_last_doesn't,_if_ten_or_more": {"250 °C": 63}, "C left in broken ligands by its first dose": [8.3, 8.3, 8.7, 16, 18, 18, 18], "at_125_°C_where_the_cycles_give_no_growth": {"left_on_each_nm2": {"H*": 5.4, "Ir(cyclo[CCHCHCHCH])(CH2CHCHCH2)*": 1.7}, "most_limiting_step": "Ir(CH2CHCHCH2)(Cp)* → Ir(Cp)* + CH2CHCHCH2*, in the dose and purge of Ir(CH2CHCHCH2)Cp. Its barrier on the bare face is 0.17 eV. Made ten times faster both ways, it raises the growth a few cycles later from 0.14 to 1.2, the most of 6 tried that pile up no residue. Over the last 20 of 200 more cycles the mean growth is 1.2 with that haste, and 0.14 without."}}, "RPBE": {"outcomes": {"50 °C": "no growth of Ir", "75 °C": "no growth of Ir, with solid C favoured", "100 °C": "no growth of Ir", "125 to 650 °C": "self-limited growth"}, "°C": [100, 150, 200, 250, 300, 350, 400], "Ir in a cycle": [0, 2.4, 5.3, 9.9, 6.5, 5.2, 3.6], "Ir from the precursor alone, with no sink for its carbon": [0, 0.027, 0, 0, 0, 0, 0], "Ir from the precursor alone, if its residues can form solids, and its carbon graphite, with no barrier": [0, 0.027, 0, 0, 7.6, 8.9, 18], "still_changing_in_the_last_cycle": "50 and 125 to 175 °C", "earlier_cycles_that_did_grow_where_the_last_doesn't,_if_ten_or_more": {"50 °C": 98, "75 °C": 81, "100 °C": 72}, "C left in broken ligands by its first dose": [2.6, 3.1, 7.5, 13, 14, 16, 16], "at_100_°C_where_the_cycles_give_no_growth": {"left_on_each_nm2": {"H*": 5.4, "Ir(cyclo[CCHCHCHCH])(CH2CHCHCH2)*": 1.6}, "most_limiting_step": "Ir(CH2CHCHCH2)(Cp)* → Ir(Cp)* + CH2CHCHCH2*, in the dose and purge of Ir(CH2CHCHCH2)Cp. Its barrier on the bare face is 0.14 eV. Made ten times faster both ways, it raises the growth a few cycles later from 0.00099 to 0.0021, the most of 8 tried that pile up no residue. Over the last 20 of 200 more cycles the mean growth is 0.0021 with that haste, and 0.00099 without."}}, "rev-vdW-DF2, if every adsorbate crowds every other": {"50 to 150 °C": "no growth of Ir", "175 °C": "self-limited growth", "200 °C": "no growth of Ir", "225 to 250 °C": "self-limited growth", "275 to 350 °C": "self-limited growth, with solid C favoured", "375 to 450 °C": "self-limited growth", "475 °C": "self-limited growth, with solid C favoured", "500 to 650 °C": "self-limited growth"}}, "one_simulated_cycle": {"about": "Cycle 3 of rev-vdW-DF2's simulation at 300 °C, on each nm². Only the largest amounts are given.", "doses": [{"dose": "Ir(CH2CHCHCH2)Cp", "gases_given_off_less_taken_up": {"Ir(CH2CHCHCH2)Cp(g)": -14, "CpH(g)": 10, "CH2CHCHCH2(g)": 10, "H2(g)": 4.1, "CH2CHCCH(g)": 3.7}, "left_after_its_purge": {"CCHCHCC*": 3.6, "CCHC*": 0.12}}, {"dose": "H2", "gases_given_off_less_taken_up": {"H2(g)": -27, "CH4(g)": 14, "CpH(g)": 0.9}, "left_after_its_purge": {}}]}, "simulated_window_up_to_400_°C": {"rev-vdW-DF2": "175 to 250 and 300 to 400 °C", "r²SCAN+rVV10": "200 to 400 °C", "optB88-vdW": "150 to 225 and 275 to 400 °C", "RPBE": "125 to 400 °C", "agreement": "All have one, and share 200 to 225 and 300 to 400 °C.", "rev-vdW-DF2, if every adsorbate crowds every other": "175, 225 to 250 and 375 to 400 °C", "what the precursor's own deposition leaves of each window if its carbon can also become graphite with no barrier": {"rev-vdW-DF2": "175 to 250 and 300 to 350 °C", "r²SCAN+rVV10": "200 to 375 °C", "optB88-vdW": "150 to 225 and 275 to 325 °C", "RPBE": "125 to 250 °C"}, "caveat": "Within rev-vdW-DF2's window, a long dose of the precursor by itself favours solid C. It might go on decomposing on that solid, which the model can't show, so a real window may end far lower.", "solids_within_a_cycle": "At 300 °C rev-vdW-DF2 favours solid C after Ir(CH2CHCHCH2)Cp, by 1.12 eV an atom. The model keeps such atoms on top, for another dose to remove, so a real film may be less pure, or that solid.", "self-limited growth, without the window's other conditions": {"rev-vdW-DF2": "175 to 400 °C", "r²SCAN+rVV10": "200 to 400 °C", "optB88-vdW": "150 to 225 and 275 to 400 °C", "RPBE": "125 to 400 °C"}}}